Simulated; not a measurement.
{"formula": "InSiO3", "space_group": "P-31m", "property": "point defect", "of": {"defect": "O vacancy"}, "method": {"name": "r²SCAN supercell at one k-point, searched from several starting structures in PBEsol, corrected for its size, and set against HSE06's band edges", "program": "VASP 6.6.1, with our DFT code for the band edges and the permittivity, and pydefect 0.10.1 for the correction", "known_error": "Seven anion vacancies' levels were 0.6 eV from measured ones on average; formation energies were 0.5 eV off for Schottky and Frenkel pairs, nearly all in halides, and a like calculation of neutral oxygen vacancies was 0.8 eV off."}, "notes": ["The remaining notes are on the crystal's structure and ground state.", "The gap in r²SCAN is typically 20 to 30% too narrow, by our tests."], "caution": "Some of these results are doubtful; see the notes after them.", "values": {"host_band_gap_eV": 4.35, "stable_charges": [2, 1, 0], "transition_levels": [{"charges": "+2/+1", "above_valence_band_eV": 2.32, "below_conduction_band_eV": 2.03}, {"charges": "+1/0", "above_valence_band_eV": 2.4, "below_conduction_band_eV": 1.95}], "formation_energy_with_fermi_level_at_valence_band_top_eV": {"+2": -2.69, "+1": -0.36, "0": 2.03, "-2": 11.16}, "formation_energy_with_fermi_level_in_mid_gap_eV": 1.66, "growth_for_these_energies": {"favours_the_defect": "most", "chemical_potentials_from_elements_at_0_K_eV": {"O": -3.16}, "in_equilibrium_with": ["the phases into which the crystal would decompose, in its place", "elemental In", "solid SiO₂ from the Materials Project", "solid In₂Si₂O₇ from the Materials Project"]}, "unpaired_electrons": {"+2": 0, "+1": 1, "0": 0}, "capture_of_a_carrier": {"charge_before": 1, "captures": "hole", "zero_phonon_line_eV": 2.32, "relaxation_energy_eV": 1.3, "mean_phonon_energy_meV": 44, "huang_rhys_factor": null, "classical_barrier_to_nonradiative_capture_eV": 0.2, "emission_peak_if_radiative_eV": 1.02, "emission_width_at_300_K_eV": 0.68}}, "structure": {"cell": {"a": 4.75, "c": 6.827}, "sites": [["In", "2e", 0, 0, 0.3007], ["Si", "2c", "1/3", "2/3", 0], ["O", "6k", 0.379, 0, 0.1437]], "relaxed_in": "r²SCAN", "starting_structure": "a calculated one from the Alexandria database"}, "ground_state": {"method": "r²SCAN", "program": "our DFT code", "energy_above_hull_meV_per_atom": 74, "magnetic_order": "none"}, "notes_on_the_results": {"notes": ["Charges from +2 to −2 were calculated, in a supercell of 80 atoms whose images lie 10.7 Å apart. There, at one mean-value k-point, away from Γ, VASP relaxed 16 defect structures with PBEsol, and then, with r²SCAN, the best at each charge that the defect held. A relaxation stops, often at its first step in the second functional, once it is predicted to gain under 4 meV more in the first or 8 meV in the second, and that gain is counted. One that runs out of steps may have up to 50 meV left. The size correction (after Kumagai and Oba) uses a static permittivity of 7.6 to 9.2 by axis. Of two sites it is on the one that is lowest at a charge of 0, by 0.02 eV in PBEsol. Its other charges were started only there, and on another site its levels may differ.", "Aligned by the mean electrostatic potential, HSE06's valence-band top lies 0.51 eV below r²SCAN's, and its conduction-band bottom 0.25 eV above r²SCAN's, whose gap is 3.59 eV with the supercell's settings. Unless it is said below, a deep level stays put while those edges move, so its depth changes by that edge's shift.", "No negative state was found to be stable in the gap (though the crossing (0/−2) lies only 0.21 eV inside the conduction band).", "At a charge of 0, its 2 nearest Si (at first 1.78 Å away) move about 0.1 Å outwards, and its nearest In (at first 2.10 Å away) moves about 0.55 Å inwards. At a charge of +1, with one unpaired electron and 57% of the atoms' spin on two In, its 2 nearest Si (at first 1.78 Å away) move about 0.2 Å outwards, and its nearest In (at first 2.10 Å away) moves about 0.2 Å inwards. At a charge of +2, its 2 nearest Si (at first 1.78 Å away) move about 0.25 Å outwards, and its nearest In (at first 2.10 Å away) moves about 0.8 Å outwards.", "These energies put the crystal 74 meV per atom above its competing phases of other formulas, so it is taken as level with them, which narrows the chemical potentials' range or fixes them.", "At a charge of +1 the defect can capture a hole from the valence-band top, which frees 2.32 eV. The atoms then move, by 11.1 amu^½ Å in mass-weighted distance, and give 1.30 eV to phonons, so the emission peaks at 1.02 eV. Of that relaxation, 0.32 eV is the correction for the cell's size, mostly for the ions' polarisation beyond it. The motion and its forces are only those within the cell. By the forces that set off that motion, the phonons' mean energy is 44 meV, and so the Huang–Rhys factor is 29. That makes the band 0.57 eV wide at half its height in the cold, and 0.68 eV at 300 K. The two states' parabolas cross 0.20 eV up, which is the classical barrier to capture without light. Any error in HSE06's gap passes into these energies. Stiff modes rule the phonons' mean energy, and far softer ones the atoms' motion, so that Huang–Rhys factor can't be trusted. The hole is taken from its band's edge, though by this method it first traps itself in this crystal, by 0.32 eV, which would lower the zero-phonon line by as much. In our tests in GaN, this method's emission peaks were 0.15 to 0.9 eV too low.", "O₂ is taken as no richer than at 1000 K and 1 bar, and all else is at 0 K. With the Fermi level less than 1.34 eV above the valence-band top its energy is below zero, so it would form until it had pushed the Fermi level back. No growth is in equilibrium with so unstable a crystal. Its own atoms' chemical potentials are on average 0.07 eV higher than those that are used, and one element's may be many times that, which would shift the formation energies, but not the levels.", "The charge +1 is stable by only 0.04 eV, which is within this method's error, so it may not be stable at all. HSE06 often makes so wide a gap too narrow, by a few tenths of an eV or, in the widest, by over 2 eV, so levels may lie further from one edge or both than is given, and one just inside the true gap may be missed. The edges' error also passes into the formation energies of charged states, and of those with a shallow or localised carrier.", "The remaining notes are on the crystal's structure and ground state.", "The crystal's relaxation began in space group P-1 with 10 atoms in the primitive cell, and ended within 0.03 Å of the higher symmetry of space group P-31m."]}, "run_times": {"this_property": ["Our DFT code, r²SCAN single point, 2 runs (10 atoms): 4 s (75 k-points) and 8 s (288 k-points) on 4 vCPUs.", "Our DFT code, HSE06 single point with band energies (10 atoms, 45 k-points, bands at 5 k-points): 41 s on 16 vCPUs (AMD EPYC).", "Our DFT code, r²SCAN single point with band energies (10 atoms, 144 k-points, bands at 4 k-points): 11 s on 4 vCPUs (Intel Xeon 6975P-C).", "Our DFT code, r²SCAN DFPT Γ-point phonons, permittivity and Born charges with their ground state (10 atoms, 75 k-points, further k-points of its own for the field's response): 18 s on 16 vCPUs (AMD EPYC).", "pydefect, finite-size charge corrections, 17 runs: 2 to 3 s each on 4 vCPUs, summing to 39 s.", "Its runs, timed or not, include those on the perfect crystal, and any on an element, but not those behind its hull of competing phases."]}}